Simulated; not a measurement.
{"formula": "Ba2Ir3O10", "space_group": "C2/m", "property": "magnetic ground state among collinear orders", "method": {"name": "r²SCAN", "program": "dft", "known_error": "On oxides and halides that come out as metals without a U in our tests, it told rightly whether a magnet has a net moment or is an antiferromagnet in 25 of 44, and gave moments to 32 of 38 that have no magnetic order. Its competing phases and elements may have used one too. Put on one zero, their energies agreed within 0.13 meV per atom in nine of ten, but about one magnetic run in fifty ended in another state."}, "notes": ["The moments are spins alone, and a site's is that within a sphere whose radius is about 0.4 of its atom's shortest bond. That holds only a third to three quarters of a 4d or 5d ion's spin.", "A label such as Ir1 counts that element's sites, in the structure's order.", "The values with spin–orbit coupling rest on a further run, with no atom moved and the spins started along c. All the others leave it out.", "Without a U, r²SCAN can turn an insulating oxide or halide with moments into a metal.", "The magnetic orders were compared without spin–orbit coupling, which is strong on Ir, and can change which is lowest.", "r²SCAN can give a metal moments that are too large, or that the real one lacks, and can choose the wrong order."], "caution": "Some of these results are doubtful; see the notes after them.", "values": {"magnetic_order": "antiferromagnetic", "kind_of_order_is_decided_in_this_method": true, "net_moment_μB_per_formula_unit": 0.0, "site_moments_μB": {"Ir1": [0.37, -0.37], "Ir2": [0.61, -0.61], "Ir3": [0.83, -0.83], "O1": [0.11, -0.11, 0.0], "O4": [0.42, -0.42], "O5": [0.07, -0.07], "O7": [0.04, -0.04], "O8": [0.39, -0.39]}, "with_spin_orbit": {"sizes_of_spin_moments_μB": {"Ir": {"from": 0.29, "to": 0.76}, "O": {"from": 0.0, "to": 0.39}}}, "without_it_on_the_same_k_points": {"sizes_of_spin_moments_μB": {"Ir": {"from": 0.36, "to": 0.83}, "O": {"from": 0.0, "to": 0.42}}}, "list_of_orders": [{"order": "spins opposed in none of the Ir1–Ir1 pairs at 3.01 Å, none at 3.05 Å, all of the Ir3–Ir3 pairs at 3.14 Å, all of the Ir1–Ir2 pairs at 3.54 Å, all of the Ir2–Ir3 pairs at 3.91 Å and none of the Ir2–Ir2 pairs at 4.09 Å", "energy_meV_per_magnetic_atom": -33}, {"order": "the ground state's order (spins opposed in all of the Ir1–Ir1 pairs at 3.01 Å, none at 3.05 Å, all of the Ir3–Ir3 pairs at 3.14 Å, all of the Ir1–Ir2 pairs at 3.54 Å, all of the Ir2–Ir3 pairs at 3.91 Å and half of the Ir2–Ir2 pairs at 4.09 Å)", "energy_meV_per_magnetic_atom": -29}, {"order": "spins opposed in none of the Ir1–Ir1 pairs at 3.01 Å, none at 3.05 Å, all of the Ir3–Ir3 pairs at 3.14 Å, all of the Ir1–Ir2 pairs at 3.54 Å, all of the Ir2–Ir3 pairs at 3.91 Å and all of the Ir2–Ir2 pairs at 4.09 Å", "energy_meV_per_magnetic_atom": -12.1}, {"order": "spins opposed in none of the Ir1–Ir1 pairs at 3.01 Å, none at 3.05 Å, none of the Ir3–Ir3 pairs at 3.14 Å, all of the Ir1–Ir2 pairs at 3.54 Å, none of the Ir2–Ir3 pairs at 3.91 Å and none of the Ir2–Ir2 pairs at 4.09 Å", "energy_meV_per_magnetic_atom": 0}]}, "structure": {"cell": {"a": 18.256, "b": 6.082, "c": 7.629, "beta": 112.65}, "sites": [["Ba", "4i", 0.114, 0, 0.7195], ["Ba", "4i", 0.2154, 0, 0.3035], ["Ir", "4g", 0, 0.2474, 0], ["Ir", "4i", 0.3226, 0, 0.9846], ["Ir", "4i", 0.4211, 0, 0.5332], ["O", "4e", 0.25, 0.25, 0], ["O", "4h", 0, 0.295, 0.5], ["O", "4i", 0.022, 0, 0.1752], ["O", "4i", 0.2707, 0, 0.7288], ["O", "4i", 0.3675, 0, 0.2613], ["O", "4i", 0.4754, 0, 0.816], ["O", "8j", 0.1087, 0.2555, 0.017], ["O", "8j", 0.1428, 0.2703, 0.4574]], "relaxed_in": "r²SCAN", "starting_structure": "a calculated one from the Alexandria database"}, "ground_state": {"method": "r²SCAN", "program": "dft", "energy_above_hull_meV_per_atom": 28}, "notes_on_the_results": {"notes": ["By their coarse meshes of k-points, the list's energies can be several meV off.", "Spins are opposed in all of the Ir3–Ir3 pairs at 3.11 Å and in all of the Ir2–Ir3 pairs at 3.87 Å. The pairs that O bridges at over 140° are Ir–O–Ir at 3.87 Å (175°), all opposed; and Ir–O–Ir at 4.10 Å (180°), half opposed.", "This is the lowest state found from 42 collinear starts. The list's distances and energies, per magnetic atom, are from rougher runs with fewer k-points, on the structure relaxed from parallel spins. With the two compared states relaxed and with the full k-points, this state lies 48 meV per magnetic atom below the state that parallel spins led to. The order that is lowest in the list has no final run to set against this one, so the pattern of the opposed spins is in doubt. Some spins of a parallel start turned over by themselves, so there is no relaxed parallel state to compare with. The list leaves out further states, from −10.0 up. The atoms that count as magnetic here are 2/3 of the Ir.", "In its magnetic order, a distortion shifts atoms by up to 0.01 Å, which is averaged out in the structure that is given.", "Spin–orbit coupling takes the ground state's density of states at the Fermi level from 0.17 to 0.29 per eV per atom."]}}